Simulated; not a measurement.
{"formula": "Ag3IrI2Cl6", "space_group": "C2/m", "property": "optical response and colour of a metal", "method": {"name": "r²SCAN+rVV10", "program": "dft", "known_error": "In our tests on 21 metals, its reflectance near 633 nm missed the measured one by 4 percentage points in the median, but by 19 to 28 in copper, TiN and AuAl₂, and in an earlier test by 38 in VN."}, "notes": ["The spectrum is that of independent particles, without local fields or spin–orbit coupling. The free electrons' damping isn't calculated, but taken as 0.1 eV. The transitions between bands are smeared by 0.1 eV, and their lifetimes, which would smooth peaks and dips, are left out.", "A reflectance is a flat surface's at normal incidence, and the colour is that of its mirror reflection in daylight. They and ε are means over polarisations. The film is free-standing and has that mean ε, and the sunlight is AM1.5G. The sphere is far smaller than the wavelength, and a value for a range is a mean over photon energy. The dip is the lowest clear local minimum from 390 to 750 nm, and its place is only rough.", "r²SCAN+rVV10 puts the filled d bands of Ag too high, so any transitions from them begin too low, in a true metal by some tenths of an eV.", "The lowest plasmon is taken as the first energy at which ε₁ rises through zero with an ε₂ under 2, or under 5 if that zero is sharp. The strongest peak of energy loss can lie far higher. Over 8 eV ε₁ often grazes zero, so the plasmon can be many eV wide, and another zero could have counted. Its energy hasn't been tested against measurement."], "caution": "The crystal's structure or ground state is in some doubt; see the notes after the results.", "structure": {"cell": {"a": 13.954, "b": 7.25, "c": 5.852, "beta": 90.26}, "sites": [["Ag", "2a", 0, 0, 0], ["Ag", "4f", 0.25, 0.25, 0.5], ["Ir", "2d", 0, 0.5, 0.5], ["I", "4i", 0.1859, 0, 0.1796], ["Cl", "4i", 0.3682, 0, 0.7382], ["Cl", "8j", 0.0751, 0.2713, 0.7179]], "relaxed_in": "r²SCAN+rVV10", "starting_structure": "a calculated one from the Alexandria database"}, "values": {"unscreened_plasma_energy_of_free_electrons_eV": 1.96, "least_unscreened_plasma_energy_over_polarisations_eV": 1.06, "polarisation_of_plasmon_and_onset": "in the direction in which the crystal conducts best", "lowest_plasmon_eV": 19.09, "interband_onset_eV": null, "reflectance_percent": {"450 nm": 17, "550 nm": 13, "633 nm": 8, "650 nm": 10}, "permittivity_at_633_nm": {"ε1": 2.3, "ε2": 1.4}, "dip_in_reflectance": {"wavelength_nm": 620, "reflectance_percent": 8}, "interband_ε2": {"0.5 eV": 11, "0.75 eV": 3.2, "1 eV": 3.3, "1.25 eV": 3.7, "1.5 eV": 3.6, "2 eV": 1.1, "3 eV": 1.6, "5 eV": 2.9}, "colour_CIELAB": {"L*": 42, "a*": -7, "b*": -10, "C*": 12}, "sunlight_absorbed_by_an_opaque_piece_percent": 79, "daylight_through_a_10_nm_film_percent": 85, "width_of_hyperbolic_range_eV": 0.15, "absorption_of_a_small_sphere_in_water_um2_per_um3": {"400 to 700 nm": 8.6, "700 to 1350 nm": 13}, "mean_interband_ε2_from_800_to_2500_nm": 4.2}, "ground_state": {"method": "r²SCAN+rVV10", "program": "dft", "energy_above_hull_meV_per_atom": 30, "magnetic_order": "none"}, "notes_on_the_results": {"notes": ["The free electrons' plasma energy is 1.96 eV (2.5 along a, 2.0 along b and 1.1 along c). The plasmon is given for light polarised in the direction in which the crystal conducts best. That polarisation's ε₁ first rises through zero at 1.29 eV, but with an ε₂ of 3.0 that is too damped to count as a plasmon. With such a loss a zero counts only if its width is under a fifth of its energy, and this one's width is 1.00 eV. The lowest zero that is sharp, or has little loss, is the plasmon at 19.09 eV.", "Up to 8 eV, the mean ε₂ of the transitions between bands has local peaks of 4.1 at 1.4 eV, 2.8 at 2.8 eV, 3.1 at 4.0 eV and 5.5 at 6.9 eV. For light polarised in the direction in which the crystal conducts best, the ε₂ of the transitions between bands is already over 1 at 0.3 eV, the lowest energy that is looked at, so no onset is given. But it falls under 1 higher up. Counting only energies below 5 eV, it stays there longest from 1.88 eV, and that stretch ends at 2.39 eV. A clear window, in which it stays under 1 just above the plasmon, is looked for only where the plasmon lies under 5 eV.", "At 633 nm, depending on the polarisation, the reflectance runs from 6 to 10%, a contrast of 4 points.", "Between 0.5 and 5 eV, a small sphere of it in water absorbs with its most prominent peak at 4.04 eV, where its cross-section for each volume is 21 μm² per μm³ and ε is 2.8 + 2.6i for the polarisation that absorbs most. The sphere's plasmon needs ε₁ near −3.5 and a small ε₂.", "From 0.77 eV to 0.92 eV the crystal is hyperbolic: ε₁ is negative for one polarisation and positive for another, and in both larger in size than ε₂. The loss matters least at 0.79 eV, where ε is −7.9 + 5.9i at 14° from a and 2.7 + 2.0i at 14° from c. Its lower end is set by the positive ε₁, and just beyond it ε is 2.0 + 2.0i at 14° from c. Its upper end is set by the negative ε₁, and just beyond it ε is −4.3 + 4.4i at 11° from a.", "The remaining notes are on the crystal's structure and ground state.", "In our runs, under 1% of the halogen-rich crystals that began from a measured structure were metals without moments. So the real crystal may distort, split its valences or take moments, and have a gap, though HSE06 seldom opened one in such a metal's own structure."]}, "run_times": {"this_property": ["r²SCAN+rVV10 single point with independent-particle optics (12 atoms, 192 k-points, 48-point k-mesh for the optics, 164 bands, k·p interpolation between the k-points): 33 s on 16 vCPUs (Intel Xeon)."]}}